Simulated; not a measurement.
{"series": "H that takes the H off one passivated site (at H104, a dangling bond on Si, backed by two Si and one Ge) in a stack of HfO₂/SiO₂ on Si₀.₇₅Ge₀.₂₅(001), by that H", "what_changes": "that H", "about": "These values are gathered from the members' own records, and the series may have further members that aren't given here. A pair of members is compared in the methods that have both. The methods disagree on it if two put it in opposite orders, each by more than any stated margin, and it's otherwise too close to tell if one is within that margin. Signs are counted likewise. A percentage is null where the mean size is within the margin. Agreement between methods doesn't show that they're right.", "quantities": [{"quantity": "the barrier from the start, in eV", "methods_and_checks": ["Plane-wave PAW DFT, with waves that fade out about a cutoff of 510 eV and end at 561, the one k-point (¼, ¼, ¼) and 0.01 eV of Gaussian smearing. A learned potential proposed each route, and r²SCAN and HSE06 each relaxed its ends and its elastic band, unless a member's note says otherwise. The other hybrids are single points on HSE06's path, and the other functionals on r²SCAN's. Each member has its own lowest route, so the partner atoms can differ, as well as what the series changes. A route has a start and an end. Each is this route's own local minimum, with the reactants or the products side by side, and their lowest form can lie well under it. A site alone was relaxed once from the clean stack's structure, with no search for lower forms. Against 10 measured activation energies of H₂'s reaction with dangling bonds and of the H's loss, with zero-point terms, HSE06 was 0.35 eV off on average (16% of their size). That missed our marks, but beat predicting no change between like cases. The others' mean misses were: HISS 0.36 eV (17%), r²SCAN 0.39 eV (18%). At the Si and Ge of a channel, its barriers counted from H₂ in the gas were on average 0.33 eV too low (21%), and its energies to free an H atom 0.48 eV too high (18%). Some of the measured barriers count from H₂ dissolved in the oxide, which could move that first error by 0.1 eV (6%) either way. Those are all in Si, SiGe, SiC or SiO₂, and no other material's, passivant's or step's energy was checked. For HfO₂/SiO₂ on Si₀.₇₅Ge₀.₂₅(001), the HSE06 barrier for holes from amorphous HfO₂ into amorphous SiO₂, as a mean over its interfaces, is 0.54 eV (53%) under the median of 2 laboratories' measurements. "], "members": [{"member": "H in a bond of the channel, with the charge +1", "note": "The step is Si–H + H in a bond of the channel → bare Si + H₂, in a cell of charge +1. In r²SCAN another route's start, with the reactants placed otherwise, lies 0.11 eV under this one's, so the barrier from there is that much higher.", "HSE06": 0.83, "HISS": 0.98, "r²SCAN": 0.85}, {"member": "H in a bond of the channel, with the charge −1", "note": "The step is Si–H + H in a bond of the channel → bare Si + H₂, in a cell of charge −1. In HSE06 and r²SCAN H291 starts on Si96 alone, and not midway in a bond.", "HSE06": 1.08, "HISS": 1.27, "r²SCAN": 0.97}, {"member": "a proton on an anion", "note": "The step is Si–H + H on an anion → bare Si + H₂, in a cell of charge +1. In r²SCAN another route's start, with the reactants placed otherwise, lies 0.18 eV under this one's, so the barrier from there is that much higher.", "HSE06": 1.15, "HISS": 1.27, "r²SCAN": 1.05}], "agreement": {"margin": 0.05, "all methods": {"on_each_member's_sign": {"agree": 3, "disagree": 0}, "on_each_pair's_order": {"agree": 2, "disagree": 0, "too_close_to_tell": 1}}, "HISS against HSE06": {"on_each_member's_sign": {"agree": 3, "disagree": 0}, "on_each_pair's_order": {"agree": 2, "disagree": 0, "too_close_to_tell": 1}, "mean_difference": 0.153, "mean_absolute_difference_as_percent_of_the_mean_size": 15.0, "mean_absolute_difference_in_changes_between_members_as_percent_of_their_mean_size": 21.9}, "r²SCAN against HSE06": {"on_each_member's_sign": {"agree": 3, "disagree": 0}, "on_each_pair's_order": {"agree": 3, "disagree": 0}, "mean_difference": -0.0633, "mean_absolute_difference_as_percent_of_the_mean_size": 7.5, "mean_absolute_difference_in_changes_between_members_as_percent_of_their_mean_size": 40.6}}}, {"quantity": "the reverse barrier, in eV", "methods_and_checks": ["Plane-wave PAW DFT, with waves that fade out about a cutoff of 510 eV and end at 561, the one k-point (¼, ¼, ¼) and 0.01 eV of Gaussian smearing. A learned potential proposed each route, and r²SCAN and HSE06 each relaxed its ends and its elastic band, unless a member's note says otherwise. The other hybrids are single points on HSE06's path, and the other functionals on r²SCAN's. Each member has its own lowest route, so the partner atoms can differ, as well as what the series changes. A route has a start and an end. Each is this route's own local minimum, with the reactants or the products side by side, and their lowest form can lie well under it. A site alone was relaxed once from the clean stack's structure, with no search for lower forms. Against 10 measured activation energies of H₂'s reaction with dangling bonds and of the H's loss, with zero-point terms, HSE06 was 0.35 eV off on average (16% of their size). That missed our marks, but beat predicting no change between like cases. The others' mean misses were: HISS 0.36 eV (17%), r²SCAN 0.39 eV (18%). At the Si and Ge of a channel, its barriers counted from H₂ in the gas were on average 0.33 eV too low (21%), and its energies to free an H atom 0.48 eV too high (18%). Some of the measured barriers count from H₂ dissolved in the oxide, which could move that first error by 0.1 eV (6%) either way. Those are all in Si, SiGe, SiC or SiO₂, and no other material's, passivant's or step's energy was checked. For HfO₂/SiO₂ on Si₀.₇₅Ge₀.₂₅(001), the HSE06 barrier for holes from amorphous HfO₂ into amorphous SiO₂, as a mean over its interfaces, is 0.54 eV (53%) under the median of 2 laboratories' measurements. "], "members": [{"member": "H in a bond of the channel, with the charge +1", "note": "The step is Si–H + H in a bond of the channel → bare Si + H₂, in a cell of charge +1. In r²SCAN another route's start, with the reactants placed otherwise, lies 0.11 eV under this one's, so the barrier from there is that much higher.", "HSE06": 0.57, "HISS": 0.59, "r²SCAN": 0.64}, {"member": "H in a bond of the channel, with the charge −1", "note": "The step is Si–H + H in a bond of the channel → bare Si + H₂, in a cell of charge −1. In HSE06 and r²SCAN H291 starts on Si96 alone, and not midway in a bond.", "HSE06": 1.33, "HISS": 1.44, "r²SCAN": 1.28}, {"member": "a proton on an anion", "note": "The step is Si–H + H on an anion → bare Si + H₂, in a cell of charge +1. In r²SCAN another route's start, with the reactants placed otherwise, lies 0.18 eV under this one's, so the barrier from there is that much higher.", "HSE06": 0.85, "HISS": 0.88, "r²SCAN": 0.95}], "agreement": {"margin": 0.05, "all methods": {"on_each_member's_sign": {"agree": 3, "disagree": 0}, "on_each_pair's_order": {"agree": 3, "disagree": 0}}, "HISS against HSE06": {"on_each_member's_sign": {"agree": 3, "disagree": 0}, "on_each_pair's_order": {"agree": 3, "disagree": 0}, "mean_difference": 0.0533, "mean_absolute_difference_as_percent_of_the_mean_size": 5.8, "mean_absolute_difference_in_changes_between_members_as_percent_of_their_mean_size": 11.8}, "r²SCAN against HSE06": {"on_each_member's_sign": {"agree": 3, "disagree": 0}, "on_each_pair's_order": {"agree": 3, "disagree": 0}, "mean_difference": 0.04, "mean_absolute_difference_as_percent_of_the_mean_size": 8.0, "mean_absolute_difference_in_changes_between_members_as_percent_of_their_mean_size": 19.7}}}, {"quantity": "the reaction energy, in eV", "methods_and_checks": ["Plane-wave PAW DFT, with waves that fade out about a cutoff of 510 eV and end at 561, the one k-point (¼, ¼, ¼) and 0.01 eV of Gaussian smearing. A learned potential proposed each route, and r²SCAN and HSE06 each relaxed its ends and its elastic band, unless a member's note says otherwise. The other hybrids are single points on HSE06's path, and the other functionals on r²SCAN's. Each member has its own lowest route, so the partner atoms can differ, as well as what the series changes. A route has a start and an end. Each is this route's own local minimum, with the reactants or the products side by side, and their lowest form can lie well under it. A site alone was relaxed once from the clean stack's structure, with no search for lower forms. Against 10 measured activation energies of H₂'s reaction with dangling bonds and of the H's loss, with zero-point terms, HSE06 was 0.35 eV off on average (16% of their size). That missed our marks, but beat predicting no change between like cases. The others' mean misses were: HISS 0.36 eV (17%), r²SCAN 0.39 eV (18%). At the Si and Ge of a channel, its barriers counted from H₂ in the gas were on average 0.33 eV too low (21%), and its energies to free an H atom 0.48 eV too high (18%). Some of the measured barriers count from H₂ dissolved in the oxide, which could move that first error by 0.1 eV (6%) either way. Those are all in Si, SiGe, SiC or SiO₂, and no other material's, passivant's or step's energy was checked. For HfO₂/SiO₂ on Si₀.₇₅Ge₀.₂₅(001), the HSE06 barrier for holes from amorphous HfO₂ into amorphous SiO₂, as a mean over its interfaces, is 0.54 eV (53%) under the median of 2 laboratories' measurements. "], "members": [{"member": "H in a bond of the channel, with the charge +1", "note": "The step is Si–H + H in a bond of the channel → bare Si + H₂, in a cell of charge +1. In r²SCAN another route's start, with the reactants placed otherwise, lies 0.11 eV under this one's, so the barrier from there is that much higher.", "HSE06": 0.26, "HISS": 0.39, "r²SCAN": 0.21}, {"member": "H in a bond of the channel, with the charge −1", "note": "The step is Si–H + H in a bond of the channel → bare Si + H₂, in a cell of charge −1. In HSE06 and r²SCAN H291 starts on Si96 alone, and not midway in a bond.", "HSE06": -0.24, "HISS": -0.17, "r²SCAN": -0.31}, {"member": "a proton on an anion", "note": "The step is Si–H + H on an anion → bare Si + H₂, in a cell of charge +1. In r²SCAN another route's start, with the reactants placed otherwise, lies 0.18 eV under this one's, so the barrier from there is that much higher.", "HSE06": 0.3, "HISS": 0.4, "r²SCAN": 0.1}], "agreement": {"margin": 0.05, "all methods": {"on_each_member's_sign": {"agree": 3, "disagree": 0}, "on_each_pair's_order": {"agree": 2, "disagree": 0, "too_close_to_tell": 1}}, "HISS against HSE06": {"on_each_member's_sign": {"agree": 3, "disagree": 0}, "on_each_pair's_order": {"agree": 2, "disagree": 0, "too_close_to_tell": 1}, "mean_difference": 0.1, "mean_absolute_difference_as_percent_of_the_mean_size": 37.5, "mean_absolute_difference_in_changes_between_members_as_percent_of_their_mean_size": 11.1}, "r²SCAN against HSE06": {"on_each_member's_sign": {"agree": 3, "disagree": 0}, "on_each_pair's_order": {"agree": 2, "disagree": 0, "too_close_to_tell": 1}, "mean_difference": -0.107, "mean_absolute_difference_as_percent_of_the_mean_size": 40.0, "mean_absolute_difference_in_changes_between_members_as_percent_of_their_mean_size": 27.8}}}]}